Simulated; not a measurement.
{"formula": "Ti5VRu4", "space_group": "P4/mmm", "property": "plasma frequency and Fermi velocity", "method": {"name": "r²SCAN", "program": "The DFT code and BoltzTraP2 26.3.1", "known_error": "In our tests on 28 metals, its plasma frequencies missed the measured ones by 13% in the median and were mostly too high, most of all in the magnets Fe and FeSn, at 1.7 and 2.6 times the measured."}, "notes": ["BoltzTraP2 interpolated the bands from 8649 irreducible k-points. The sums over the Fermi surface are at 300 K, without spin–orbit coupling. The plasma frequency is Drude's, unscreened. All electrons are taken to have one mean free path λ, which isn't calculated. Correlations that make electrons heavier are left out.", "These are the figures of the magnetic order that is given, and can change much with that order.", "The remaining notes are on the crystal's structure and ground state.", "r²SCAN can give a metal moments that are too large, or that the real one lacks, and can choose the wrong order."], "values": {"plasma_frequency_eV": 3.27, "rms_fermi_velocity_1e5_m_per_s": 3.49, "resistivity_times_mean_free_path_1e-16_ohm_m2": 21.0, "lowest_plasma_frequency_eV": 2.84, "highest_plasma_frequency_eV": 3.47, "resistivity_times_mean_free_path_along_best_axis_1e-16_ohm_m2": 18.2, "resistivity_times_mean_free_path_along_worst_axis_1e-16_ohm_m2": 29.9}, "structure": {"cell": {"a": 3.079, "c": 15.508}, "sites": [["Ti", "1a", 0, 0, 0], ["Ti", "2g", 0, 0, 0.1972], ["Ti", "2g", 0, 0, 0.3937], ["V", "1d", 0.5, 0.5, 0.5], ["Ru", "2h", 0.5, 0.5, 0.0988], ["Ru", "2h", 0.5, 0.5, 0.2968]], "relaxed_in": "r²SCAN", "starting_structure": "a calculated one from the Alexandria database"}, "ground_state": {"method": "r²SCAN", "program": "dft", "energy_above_hull_meV_per_atom": 0, "magnetic_order": "antiferromagnetic"}, "notes_on_the_results": {"notes": ["The plasma frequency is 3.47 eV in the ab plane and 2.84 along c, with a root mean square of 3.27. On their own k-mesh, these sums have 0.49 states per eV and atom at the Fermi level.", "The resistivity times λ is 18.2 × 10⁻¹⁶ Ω m² in the ab plane and 29.9 along c, with a harmonic mean of 21.0."]}, "run_times": {"this_property": ["r²SCAN single point with band energies, 50 runs (20 atoms, 512 k-points, spin-polarised): from 57 s (bands at 84 k-points) to 2.7 min (bands at 320 k-points) on 16 vCPUs (AMD EPYC), summing to 77 min.", "BoltzTraP2, band interpolation and Boltzmann transport, 6 runs (20 atoms): from 5 s (20 bands, 40 irreducible k-points) to 1.7 min (22 bands, 3,157 irreducible k-points) on 4 vCPUs (AMD EPYC), summing to 2.3 min.", "BoltzTraP2, band interpolation and Boltzmann transport (20 atoms, 22 bands, 8,649 irreducible k-points): 6.6 min on 32 vCPUs (AMD EPYC).", "Together these used 24 vCPU-hours."]}}